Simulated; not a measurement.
{"formula": "Pb3O4", "space_group": "P4_2/mbc", "property": "effective masses", "method": {"name": "r²SCAN without spin–orbit coupling or phonons, as the bare bands' conductivity masses, averaged over each edge's carriers at 300 K", "program": "The DFT code and BoltzTraP2 26.3.1", "known_error": "In our tests against HSE06 with spin–orbit coupling, r²SCAN's mean masses were 8% off for the electrons of 12 semiconductors and 13% off for the holes of nine, which were mostly too light."}, "notes": ["A carrier's mass is the harmonic mean over directions.", "The distance to the next band is the least at one k-point, among the states within 0.1 eV of the edge.", "Spin–orbit coupling on its heavy atoms can change the masses markedly.", "The remaining notes are on the crystal's structure and ground state.", "The gap in r²SCAN is typically 20 to 30% too narrow, by our tests."], "structure": {"cell": {"a": 8.903, "c": 6.629}, "sites": [["Pb", "4d", 0, 0.5, 0.25], ["Pb", "8h", 0.1453, 0.1641, 0], ["O", "8g", 0.329, 0.829, 0.25], ["O", "8h", 0.0946, 0.6341, 0]], "relaxed_in": "r²SCAN", "starting_structure": "a measured one from the Crystallography Open Database"}, "values": {"electron_mass_mₑ": 0.42, "electron_masses_by_direction_mₑ": {"in the ab plane": 0.4, "along c": 0.45}, "electron_density_of_states_mass_mₑ": 0.4, "effective_density_of_conduction_states_at_300_K_per_cm3": 6.4e+18, "conduction_bottom_at": "Γ", "distance_to_the_next_conduction_band_eV": 0.96, "hole_mass_mₑ": 1.7, "hole_masses_by_direction_mₑ": {"in the ab plane": 1.9, "along c": 1.5}, "hole_density_of_states_mass_mₑ": 3.2, "effective_density_of_valence_states_at_300_K_per_cm3": 1.4e+20, "valence_top_at": "M", "distance_to_the_next_valence_band_eV": 0.0}, "ground_state": {"method": "r²SCAN", "program": "dft", "energy_above_hull_meV_per_atom": 0, "magnetic_order": "none"}, "notes_on_the_results": {"notes": ["Two bands meet at the valence top.", "The remaining notes are on the crystal's structure and ground state.", "The crystal's relaxation began in space group Pbam with 28 atoms in the primitive cell, and ended within 0.03 Å of the higher symmetry of space group P4_2/mbc."]}, "run_times": {"this_property": ["r²SCAN single point with band energies, 6 runs (28 atoms, 16 k-points): from 26 s (bands at 30 k-points) to 2.1 min (bands at 320 k-points) on 16 vCPUs, summing to 8.7 min.", "r²SCAN single point with band energies (28 atoms, 16 k-points, bands at 1 k-point): 33 s on 4 vCPUs (Intel Xeon).", "BoltzTraP2, band interpolation and Boltzmann transport (28 atoms, 5 bands, 661 irreducible k-points): 10 s on 4 vCPUs (AMD EPYC).", "Together these used 2.4 vCPU-hours."]}}